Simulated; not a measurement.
{"formula": "Eu3V2O8", "space_group": "C2", "property": "magnetic ground state among collinear orders", "method": {"name": "r²SCAN", "program": "dft", "known_error": "On compounds whose moments are Eu's in our tests, it told rightly whether a magnet has a net moment or is an antiferromagnet in 40 of 65, gave a net moment to 25 of the 51 antiferromagnets, and gave moments to all 6 that have no magnetic order. Its competing phases and elements may have used any of our builds. Put on one zero, their energies agreed within 0.13 meV per atom in nine of ten, but about one magnetic run in fifty ended in another state."}, "notes": ["The moments are spins alone, and a site's is that within a sphere whose radius is about 0.4 of its atom's shortest bond.", "A label such as Eu1 counts that element's sites, in the structure's order.", "r²SCAN can make the volume of a compound of divalent Eu 5% too small.", "r²SCAN puts europium's filled 4f states too high, so the real gap may be much wider than r²SCAN's."], "caution": "Some of these results are doubtful; see the notes after them.", "values": {"magnetic_order": "ferromagnetic", "kind_of_order_is_decided_in_this_method": true, "net_moment_μB_per_formula_unit": 21.0, "magnetisation_T": 1.38, "site_moments_μB": {"Eu1": 6.63, "Eu2": 6.58, "V": 0.21, "O2": -0.03, "O4": -0.03}, "list_of_orders": [{"order": "parallel spins", "energy_meV_per_magnetic_atom": 0}, {"order": "spins opposed in none of the Eu2–Eu2 pairs at 3.48 Å, half at 3.50 Å, half of the Eu1–Eu2 pairs at 3.95 Å and half of the Eu2–Eu2 pairs at 5.61 Å", "energy_meV_per_magnetic_atom": 10.4}, {"order": "spins opposed in none of the Eu2–Eu2 pairs at 3.48 Å, none at 3.50 Å, all of the Eu1–Eu2 pairs at 3.95 Å and none of the Eu2–Eu2 pairs at 5.61 Å", "energy_meV_per_magnetic_atom": 11.5}]}, "structure": {"cell": {"a": 9.759, "b": 5.519, "c": 7.316, "beta": 115.99}, "sites": [["Eu", "2a", 0, 0, 0], ["Eu", "4c", 0.1991, 0.9446, 0.602], ["V", "4c", 0.0956, 0.4497, 0.784], ["O", "4c", 0.0355, 0.2196, 0.3212], ["O", "4c", -0.0039, 0.7255, 0.2926], ["O", "4c", 0.1706, 0.3988, 0.0404], ["O", "4c", 0.2369, 0.4237, 0.702]], "relaxed_in": "r²SCAN", "starting_structure": "a calculated one from the Open Quantum Materials Database"}, "ground_state": {"method": "r²SCAN", "program": "dft", "energy_above_hull_meV_per_atom": 22}, "notes_on_the_results": {"notes": ["By their coarse meshes of k-points, the list's energies can be several meV off.", "The crystal's relaxation moved far from the starting structure.", "The pairs that O bridges at over 140° are Eu–O–Eu at 5.52 Å (153°) and 5.61 Å (152 to 159°).", "This is the lowest state found from ten collinear starts. The list's distances and energies, per Eu, are from rougher runs with fewer k-points, on the structure relaxed from parallel spins. With the two compared states relaxed and with the full k-points, the best other state of short period (spins opposed in none of the Eu2–Eu2 pairs at 3.48 Å, none at 3.50 Å, all of Eu1–Eu2 at 3.95 Å and none of Eu2–Eu2 at 5.61 Å) lies 11.0 meV per Eu higher. An order that turns over less often, as with two layers up and two down, or unevenly, as with one spin in four, lies closer to parallel spins, at +10.4 meV per Eu in the rougher runs, but isn't counted as the best other state. The list leaves out further states, from +14.2 up."]}}